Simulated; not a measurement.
{"material": "amorphous SiO₂/largely crystalline HfO₂ with an oxide layer of 50% Ga and 50% In, at 10.9×10¹⁴ cations/cm²", "family": "thinner and thicker dipole layers between amorphous silica and largely crystalline hafnia", "design": {"dopant": "In", "codopant": "Ga", "share": 50, "cations": 12}, "added_cations_1e14_per_cm2": {"Ga": 5.44, "In": 5.44}, "method": "Learned potentials made this structure. NEP89 quenched the two films, and PET-MAD relaxed them, and then, with every mass set to 25 u, melted the middle of the stack at 5000 K, held it at 3200 K for 4.5 ps, cooled it to 1400 K in 9 ps and then to 100 K, and relaxed it. r²SCAN at 500 eV (PAW, Γ point, dipole correction) then relaxed it for up to 12 steps, towards 0.12 eV/Å. Atoms tagged 0 stayed where the potentials put them, and those tagged 2 moved as one body. The undoped stacks' and crystalline oxides' values were calculated beforehand in the DFT code, with the same PAW files. A threshold shift is the vacuum step of a blank, which is the same stack with a layer of HfO₂, less this stack's. The blank's layer has as many cations as this one. What HSE06 adds to the blank is taken from a blank with eight. No cell was tested for whether bonds still join the silica to the hafnia.", "check_against_measurements": "At this dose the method failed its check. With La, Al and Y, mean shifts from the blank were 0.37 V off, where predicting no shift gives 0.29, though the three came out in the measured order. From the stack with no layer, which wasn't the check's zero, they were 0.20 V off. The measured values were interpolated or scaled from other doses, and the other elements and quantities are unchecked at this one. No measured shift was compared for Ga. No measured shift was compared for In.", "limits": "There is no silicon channel, gate metal or fixed charge, and the layer was put at the interface by hand. The potentials have no explicit long-range electrostatics. PET-MAD's energies favour large dipoles more than r²SCAN's do, so it probably exaggerates differences between layers. The slab's free faces can set its gap. The melt's height is fixed by an assumed volume for each oxide, which the added thickness mostly repeats.", "note": "This is one small glass. Its step scatters from glass to glass by 0.6 to 1.2 V, depending on the layer, so only the mean of many is a prediction. A state's shares are as the DFT code divides it among the atoms, and another division would give other shares.", "zero_of_the_shifts": "The blank only adds HfO₂ to HfO₂, which should shift nothing, yet its vacuum step lies 0.41 ± 0.05 V from that of the stack with no layer, for an unknown cause. So the zero of these shifts is unsure by about that much, and those from the blank were mostly more negative than the measured ones. This layer's mean shift is negative from the blank and positive from the stack with no layer, so the calculation doesn't show which way it moves a threshold.", "threshold_shift_of_all_cells_V": {"mean": -0.045, "standard_error": 0.074, "cells": 126, "mean_from_the_stack_with_no_layer": 0.359}, "r2SCAN": {"vacuum_step_hafnia_less_silica_eV": -2.241, "slab_gap_eV": 2.955, "highest_filled_state_shares": {"O": 0.95, "Si": 0.04, "Hf": 0.0, "In": 0.01, "Ga": 0.0}, "lowest_empty_state_shares": {"O": 0.58, "Si": 0.02, "Hf": 0.05, "In": 0.28, "Ga": 0.08}, "threshold_shift_V": -0.081, "largest_force_left_eV_per_angstrom": 0.076, "dopants": {"Ga": {"effective_coordination_number": 4.33, "oxygen_bond_angstrom": 1.896, "share_of_its_oxygens_on_Si": 0.19, "share_of_its_oxygens_on_Hf": 0.69}, "In": {"effective_coordination_number": 4.59, "oxygen_bond_angstrom": 2.122, "share_of_its_oxygens_on_Si": 0.32, "share_of_its_oxygens_on_Hf": 0.45}}, "Si_O_Si_bridges": 42, "oxygens_on_one_Si": 12, "O_O_bonds": 0}, "structure_from_the_learned_potentials": {"cell_angstrom": [10.5, 10.5, 30.0], "elements": "O O O O O Si Si O Si Si Si Si O O O O O O Si O O O Si O Si Si O Si Si O O O O O O Si O O O O Si O O O O Si Si Si O O O Si Si Si O O O O O O O Si O O O Si O O Si Si O O Hf Hf O Hf Hf O Hf O O O O O Hf O O O O Hf O O Hf Hf Hf Hf Hf O Hf O O Hf Hf O O O O O O O O Hf O O Hf O Hf O O O O O Hf O O Hf O O O O O Hf O O O O Hf O Hf O O O Hf O O In O O In O O O O In O Ga Ga O O O Ga O O O Ga Ga In O In O O Ga In O", "tags": "111000101010110100111100010011000101110011101011010100111101110001110000212121122211121111122121111122212111222222222221211111122122211121121222111111111111111111111111111111", "positions_angstrom": [[7.129, 0.683, 9.381], [1.132, 7.949, 9.592], [8.331, 2.089, 11.192], [3.056, 2.138, 5.298], [9.836, 2.84, 7.59], [6.588, 8.017, 8.547], [8.667, 5.435, 10.745], [6.633, 6.939, 7.343], [2.71, 8.234, 9.338], [5.746, 5.693, 6.855], [3.877, 5.238, 12.564], [9.728, 3.36, 6.036], [9.029, 9.897, 10.636], [0.526, 4.815, 13.676], [7.892, 8.933, 8.393], [0.037, 0.489, 12.904], [4.562, 0.267, 6.465], [6.863, 2.815, 7.531], [6.046, 6.302, 11.133], [0.286, 3.15, 11.866], [4.824, 4.557, 13.675], [6.248, 7.493, 10.052], [1.737, 2.535, 6.131], [1.404, 1.349, 7.208], [3.181, 6.99, 6.711], [0.393, 6.54, 9.831], [0.522, 5.616, 8.54], [4.098, 9.515, 7.332], [9.794, 2.744, 10.68], [4.428, 8.983, 13.132], [2.936, 9.624, 8.483], [5.341, 8.984, 8.221], [10.031, 4.957, 6.161], [0.599, 10.049, 15.199], [1.696, 6.51, 6.309], [1.224, 10.265, 13.649], [3.33, 8.287, 10.846], [2.499, 0.771, 13.771], [3.284, 7.019, 8.345], [5.412, 4.876, 8.216], [3.149, 8.202, 12.47], [0.245, 1.834, 9.741], [4.593, 5.58, 11.143], [1.871, 3.975, 6.9], [2.691, 4.174, 12.318], [6.883, 3.196, 5.936], [9.432, 5.189, 13.751], [1.128, 4.488, 12.197], [3.531, 8.483, 6.209], [8.276, 4.096, 14.065], [0.426, 2.668, 5.176], [3.409, 0.834, 15.129], [5.512, 3.273, 8.331], [0.095, 1.511, 8.163], [9.291, 6.733, 10.005], [7.102, 5.188, 10.628], [3.246, 6.684, 13.048], [9.303, 4.13, 10.032], [6.562, 4.777, 5.806], [1.756, 8.872, 12.982], [5.969, 1.254, 11.806], [8.451, 10.209, 9.189], [9.449, 0.382, 8.065], [4.343, 6.039, 6.13], [8.344, 2.953, 5.328], [6.774, 1.747, 10.523], [5.79, 2.849, 9.86], [3.336, 9.834, 15.772], [0.892, 5.282, 7.001], [4.426, 1.811, 6.089], [4.299, 2.592, 7.512], [5.72, 2.302, 5.241], [7.474, 1.885, 24.394], [2.24, 5.932, 18.63], [2.221, 0.741, 24.814], [0.462, 7.9, 20.711], [3.973, 1.892, 24.394], [7.499, 9.317, 19.003], [9.175, 0.115, 19.274], [2.218, 5.995, 24.822], [0.47, 3.145, 22.815], [9.221, 8.434, 24.763], [7.444, 6.712, 18.944], [9.105, 6.862, 20.923], [3.942, 3.453, 20.652], [5.726, 0.741, 24.817], [6.518, 3.119, 16.031], [7.052, 4.223, 19.044], [2.582, 1.946, 20.547], [7.257, 3.1, 20.677], [0.242, 1.291, 19.848], [0.468, 5.67, 23.007], [3.969, 7.145, 24.392], [0.757, 3.12, 20.528], [9.222, 9.802, 23.285], [4.115, 8.258, 20.664], [7.501, 8.119, 20.709], [5.907, 9.589, 21.14], [0.714, 9.091, 17.143], [2.451, 7.139, 20.348], [9.219, 5.993, 24.824], [0.47, 1.888, 24.395], [5.722, 9.806, 23.289], [5.41, 2.111, 20.125], [5.721, 5.997, 24.821], [2.053, 9.514, 21.165], [5.711, 4.356, 21.257], [5.732, 6.989, 20.887], [7.473, 0.42, 22.996], [5.72, 3.183, 24.769], [9.222, 3.18, 24.777], [2.22, 9.808, 23.285], [2.218, 8.436, 24.757], [0.47, 8.396, 22.805], [7.472, 7.142, 24.394], [0.47, 0.423, 22.999], [9.22, 4.552, 23.302], [7.48, 3.142, 22.816], [5.717, 8.437, 24.763], [9.182, 9.465, 21.136], [3.972, 8.397, 22.805], [9.277, 4.004, 20.688], [3.829, 9.238, 17.62], [9.076, 5.709, 12.274], [4.083, 4.916, 19.144], [6.476, 4.578, 14.722], [2.207, 7.717, 17.504], [7.476, 8.392, 22.807], [3.97, 5.669, 23.008], [1.446, 5.32, 16.694], [3.974, 0.423, 23.001], [5.721, 4.557, 23.299], [2.223, 3.182, 24.769], [2.202, 4.416, 21.226], [0.136, 9.047, 19.145], [5.224, 0.247, 17.559], [0.469, 7.144, 24.391], [9.217, 4.959, 17.658], [6.036, 0.362, 19.402], [9.22, 0.736, 24.815], [9.707, 7.702, 17.013], [7.473, 5.669, 23.008], [2.218, 4.555, 23.298], [3.973, 3.145, 22.812], [4.037, 9.988, 19.579], [1.448, 3.207, 16.766], [2.956, 2.071, 16.051], [4.657, 7.599, 18.632], [7.581, 7.729, 17.123], [8.236, 0.799, 14.692], [6.963, 9.543, 13.081], [6.569, 6.323, 15.659], [7.61, 1.3, 17.93], [8.128, 3.248, 17.334], [1.008, 5.708, 11.104], [2.08, 0.323, 19.847], [5.742, 5.836, 19.358], [9.72, 10.481, 17.299], [10.048, 2.574, 16.292], [1.508, 3.802, 18.792], [9.074, 5.585, 19.454], [7.831, 1.235, 20.381], [6.482, 9.019, 15.976], [2.099, 10.362, 18.047], [5.424, 0.048, 12.987], [9.746, 0.87, 15.661], [6.224, 7.948, 14.199], [0.392, 6.227, 19.369], [6.593, 0.762, 16.028], [6.393, 6.614, 12.684], [9.386, 6.288, 14.912], [10.241, 5.995, 16.487], [8.604, 0.118, 12.525], [4.979, 0.975, 14.566]]}, "structure_after_r2SCAN": {"cell_angstrom": [10.5, 10.5, 30.0], "elements": "O O O O O Si Si O Si Si Si Si O O O O O O Si O O O Si O Si Si O Si Si O O O O O O Si O O O O Si O O O O Si Si Si O O O Si Si Si O O O O O O O Si O O O Si O O Si Si O O Hf Hf O Hf Hf O Hf O O O O O Hf O O O O Hf O O Hf Hf Hf Hf Hf O Hf O O Hf Hf O O O O O O O O Hf O O Hf O Hf O O O O O Hf O O Hf O O O O O Hf O O O O Hf O Hf O O O Hf O O In O O In O O O O In O Ga Ga O O O Ga O O O Ga Ga In O In O O Ga In O", "tags": "111000101010110100111100010011000101110011101011010100111101110001110000212121122211121111122121111122212111222222222221211111122122211121121222111111111111111111111111111111", "positions_angstrom": [[7.156, 0.687, 9.404], [1.154, 7.968, 9.598], [8.387, 2.123, 11.175], [3.056, 2.138, 5.298], [9.836, 2.84, 7.59], [6.588, 8.017, 8.547], [8.706, 5.465, 10.73], [6.633, 6.939, 7.343], [2.73, 8.239, 9.337], [5.746, 5.693, 6.855], [3.906, 5.304, 12.61], [9.728, 3.36, 6.036], [9.086, 9.893, 10.616], [0.58, 4.88, 13.678], [7.892, 8.933, 8.393], [0.2, 0.571, 12.741], [4.562, 0.267, 6.465], [6.863, 2.815, 7.531], [6.102, 6.325, 11.162], [0.328, 3.21, 11.852], [4.833, 4.663, 13.76], [6.277, 7.5, 10.062], [1.737, 2.535, 6.131], [1.404, 1.349, 7.208], [3.181, 6.99, 6.711], [0.415, 6.56, 9.816], [0.522, 5.616, 8.54], [4.098, 9.515, 7.332], [9.845, 2.787, 10.662], [4.56, 9.026, 13.093], [2.936, 9.624, 8.483], [5.341, 8.984, 8.221], [10.031, 4.957, 6.161], [0.774, 10.294, 15.109], [1.696, 6.51, 6.309], [1.386, 10.419, 13.55], [3.387, 8.302, 10.83], [2.68, 0.907, 13.639], [3.284, 7.019, 8.345], [5.412, 4.876, 8.216], [3.25, 8.265, 12.456], [0.28, 1.859, 9.732], [4.652, 5.61, 11.2], [1.871, 3.975, 6.9], [2.732, 4.231, 12.344], [6.883, 3.196, 5.936], [9.509, 5.335, 13.744], [1.171, 4.542, 12.194], [3.531, 8.483, 6.209], [8.358, 4.274, 14.14], [0.426, 2.668, 5.176], [3.546, 1.026, 15.027], [5.512, 3.273, 8.331], [0.095, 1.511, 8.163], [9.312, 6.765, 9.985], [7.142, 5.198, 10.659], [3.283, 6.758, 13.061], [9.34, 4.164, 10.015], [6.562, 4.777, 5.806], [1.893, 8.981, 12.98], [6.01, 1.352, 11.812], [8.464, 10.203, 9.187], [9.449, 0.382, 8.065], [4.343, 6.039, 6.13], [8.344, 2.953, 5.328], [6.818, 1.784, 10.517], [5.818, 2.871, 9.856], [3.452, 10.047, 15.725], [0.892, 5.282, 7.001], [4.426, 1.811, 6.089], [4.299, 2.592, 7.512], [5.72, 2.302, 5.241], [7.716, 2.196, 24.306], [2.466, 6.216, 18.555], [2.463, 1.052, 24.725], [0.697, 8.203, 20.628], [4.215, 2.203, 24.305], [7.739, 9.6, 18.925], [9.41, 0.414, 19.178], [2.46, 6.306, 24.733], [0.712, 3.456, 22.726], [9.463, 8.746, 24.674], [7.691, 6.992, 18.888], [9.346, 7.16, 20.852], [4.184, 3.744, 20.562], [5.967, 1.052, 24.728], [6.627, 3.315, 16.022], [7.276, 4.502, 18.956], [2.805, 2.247, 20.498], [7.493, 3.39, 20.593], [0.474, 1.596, 19.761], [0.71, 5.981, 22.918], [4.21, 7.456, 24.303], [0.997, 3.429, 20.433], [9.463, 10.114, 23.196], [4.36, 8.558, 20.582], [7.749, 8.42, 20.636], [6.143, 9.896, 21.052], [0.955, 9.357, 17.054], [2.689, 7.454, 20.256], [9.46, 6.304, 24.736], [0.712, 2.199, 24.306], [5.964, 10.117, 23.2], [5.647, 2.413, 20.028], [5.962, 6.308, 24.732], [2.277, 9.824, 21.083], [5.947, 4.663, 21.165], [5.977, 7.289, 20.829], [7.715, 0.731, 22.908], [5.962, 3.494, 24.68], [9.463, 3.491, 24.688], [2.462, 10.12, 23.196], [2.459, 8.747, 24.669], [0.712, 8.707, 22.716], [7.713, 7.453, 24.305], [0.712, 0.734, 22.91], [9.462, 4.863, 23.213], [7.722, 3.454, 22.727], [5.959, 8.748, 24.675], [9.422, 9.772, 21.052], [4.213, 8.708, 22.717], [9.507, 4.305, 20.603], [4.049, 9.516, 17.559], [9.136, 5.766, 12.249], [4.324, 5.224, 19.067], [6.538, 4.774, 14.724], [2.446, 7.986, 17.443], [7.717, 8.703, 22.718], [4.212, 5.98, 22.92], [1.648, 5.614, 16.608], [4.216, 0.734, 22.912], [5.962, 4.868, 23.21], [2.464, 3.494, 24.68], [2.442, 4.722, 21.124], [0.346, 9.314, 19.051], [5.454, 0.503, 17.467], [0.711, 7.455, 24.302], [9.443, 5.218, 17.581], [6.272, 0.661, 19.309], [9.461, 1.047, 24.726], [9.939, 7.965, 16.919], [7.714, 5.98, 22.919], [2.46, 4.867, 23.209], [4.214, 3.456, 22.723], [4.261, 10.291, 19.506], [1.64, 3.507, 16.643], [3.072, 2.282, 15.907], [4.924, 7.911, 18.575], [7.801, 7.992, 17.061], [8.441, 1.006, 14.601], [7.093, 9.654, 13.05], [6.705, 6.503, 15.676], [7.847, 1.562, 17.84], [8.313, 3.524, 17.236], [1.05, 5.748, 11.094], [2.308, 0.632, 19.772], [5.987, 6.119, 19.306], [9.958, 10.747, 17.216], [10.236, 2.836, 16.209], [1.756, 4.074, 18.685], [9.316, 5.878, 19.369], [8.058, 1.53, 20.288], [6.702, 9.237, 15.89], [2.311, 10.642, 17.989], [5.518, 0.114, 12.961], [9.943, 1.13, 15.583], [6.393, 8.072, 14.169], [0.628, 6.504, 19.305], [6.796, 0.986, 15.925], [6.476, 6.651, 12.714], [9.519, 6.518, 14.826], [10.437, 6.26, 16.382], [8.744, 0.2, 12.48], [5.128, 1.108, 14.51]]}, "run_times": ["melt and quench of 2 cells with the learned potential PET-MAD, 64 runs (174 atoms): 2,272 to 5,808 s each on 4 vCPUs (AMD EPYC, Intel Xeon).", "r²SCAN relaxation, 127 runs (174 atoms): 98 to 1,355 s each on 16 vCPUs (AMD EPYC, Intel Xeon).", "HSE06 single point, 4 runs (174 atoms): 565 to 763 s each on 16 vCPUs (AMD EPYC)."]}